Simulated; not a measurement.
{"formula": "Ba3CaPt2", "space_group": "C2/m", "property": "Bader charges", "method": {"name": "r²SCAN+rVV10, with Bader's analysis of the density", "program": "our DFT code", "known_error": "In our tests on over 100 crystals, our DFT code's and VASP's mean charges of an element differed by 0.01 e in the median, and by about 0.3 e at most, in perchlorates, where our DFT code's match a calculation with all the electrons."}, "notes": ["Sites are numbered by element in the order of the structure's list, and are given only where an element's atoms differ by 0.05 e or more.", "A Bader charge is not an oxidation state: in a salt it's usually smaller, and in an alloy it also counts how the atoms share the space.", "Our own script averages the atoms' charges, and gives any maximum of the density on a bond between two like atoms of a non-metal or metalloid to those atoms.", "Electrons between the atoms, as in an electride, count as an atom's unless the density has a maximum there.", "The values leave out spin–orbit coupling."], "structure": {"cell": {"a": 19.038, "b": 4.483, "c": 14.512, "beta": 127.58}, "sites": [["Ba", "4i", 0.0622, 0, 0.199], ["Ba", "4i", 0.1791, 0, 0.553], ["Ba", "4i", 0.311, 0, 0.9475], ["Ca", "4i", 0.4421, 0, 0.2962], ["Pt", "4i", 0.1214, 0, 0.8628], ["Pt", "4i", 0.3755, 0, 0.6233]], "relaxed_in": "r²SCAN+rVV10", "starting_structure": "a calculated one from the Alexandria database"}, "values": {"mean_charges_e": {"Ba": 0.92, "Ca": 0.97, "Pt": -1.87}, "charges_of_unlike_sites_e": {"Ba1": 0.86, "Ba2": 1.02, "Ba3": 0.89, "Pt1": -1.95, "Pt2": -1.79}, "mean_basin_volumes_Å3": {"Ba": 41.1, "Ca": 31.7, "Pt": 45.2}}, "ground_state": {"method": "r²SCAN+rVV10", "program": "our DFT code", "energy_above_hull_meV_per_atom": 49, "magnetic_order": "none"}, "run_times": {"this_property": ["Our DFT code, r²SCAN+rVV10 single point with Bader charges (12 atoms, 225 k-points): 35 s on 16 vCPUs (AMD EPYC)."]}}